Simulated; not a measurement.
{"formula": "GaAl4Sb5", "space_group": "Imm2", "property": "point defect", "of": {"defect": "Sb on Ga's site"}, "method": {"name": "HSE06 supercell at one k-point, with the atoms held where r²SCAN+rVV10 left them after a search in PBEsol, and corrected for its size", "program": "VASP 6.6.1, with our DFT code for the band gap and the permittivities, and pydefect 0.10.1 for the correction", "known_error": "This sort of defect wasn't checked systematically, but donors' levels deeper than 0.1 eV were 0.3 eV from measured ones on average, and anion vacancies' 0.5 eV."}, "notes": ["Charges from +2 to −2 were calculated, in a supercell of 50 atoms whose images lie 10.7 Å apart. There, at one mean-value k-point, away from Γ, VASP relaxed 17 defect structures with PBEsol, and then, with r²SCAN+rVV10, the best at each charge that the defect held. A relaxation stops, often at its first step in the second functional, once it is predicted to gain under 4 meV more in the first or 8 meV in the second, and that gain is counted. One that runs out of steps may have up to 50 meV left. The size correction (after Kumagai and Oba) uses a static permittivity of 12.2 to 12.3 by axis.", "Only the nearest neighbours are listed, so longer bonds may be left out.", "The remaining notes are on the crystal's structure and ground state.", "The gap in r²SCAN+rVV10 is typically 20 to 30% too narrow, by our tests.", "With spin–orbit coupling a gap in r²SCAN+rVV10 is usually too narrow, so it needn't be nearer the real one than the gap without."], "values": {"host_band_gap_eV": 1.6, "stable_charges": [2, 1, 0], "transition_levels": [{"charges": "+2/+1", "above_valence_band_eV": 0.5, "below_conduction_band_eV": 1.1}, {"charges": "+1/0", "above_valence_band_eV": 0.9, "below_conduction_band_eV": 0.7}]}, "structure": {"cell": {"a": 4.35, "b": 21.729, "c": 6.142}, "sites": [["Ga", "2a", 0, 0, 0], ["Al", "4d", 0, 0.1996, 0.0005], ["Al", "4d", 0, 0.4004, 0.0001], ["Sb", "2b", 0, 0.5, 0.7476], ["Sb", "4d", 0, 0.0994, 0.7503], ["Sb", "4d", 0, 0.2999, 0.7506]], "relaxed_in": "r²SCAN+rVV10", "starting_structure": "a calculated one from the Materials Project"}, "ground_state": {"method": "r²SCAN+rVV10", "program": "our DFT code", "energy_above_hull_meV_per_atom": 1, "magnetic_order": "none"}, "notes_on_the_results": {"notes": ["VASP then ran HSE06 on five of the defect's structures and on the perfect cell, with the atoms held. Those are the states that were stable in r²SCAN or might become so, and the hybrid hasn't tested any other charge. The valence-band top is the perfect cell's highest level, moved by r²SCAN's step from its k-point to the true top, and the gap of 1.6 eV is HSE06's by our DFT code. These values leave out spin–orbit coupling, which narrows the ground state's gap by 0.22 eV.", "As the Fermi level rises through the gap, the defect's charge goes from +2 to +1, then 0. (+2/+1) lies 0.50 eV above the valence-band top and 1.10 eV below the conduction-band bottom. (+1/0) lies 0.90 eV above the valence-band top and 0.70 eV below the conduction-band bottom. No negative state was found to be stable in the gap (though the crossing (0/−2) lies only 0.04 eV inside the conduction band).", "Counting from the valence-band top, the study from r²SCAN+rVV10's energies, in the same gap, has (+2/+1) at 0.42 eV; (+1/0) at 0.84 eV; (0/−2) at 1.53 eV.", "At a charge of +2, it has 4 Sb at 2.84 Å, where Ga had 4 Sb at 2.65 Å. At a charge of +1, with one unpaired electron and 82% of the atoms' spin on five Sb, it has 4 Sb at 2.88 to 2.91 Å, where Ga had 4 Sb at 2.65 Å. At a charge of 0, it has 4 Sb at 2.91 to 2.96 Å, where Ga had 4 Sb at 2.65 Å."]}, "run_times": {"this_property": ["Our DFT code, r²SCAN single point, 2 runs (10 atoms): 7 s (36 k-points) and 18 s (200 k-points) on 4 vCPUs (Intel Xeon).", "Our DFT code, r²SCAN single point with band energies, 4 runs (10 atoms): from 9 s (36 k-points, bands at 10 k-points) to 20 s (36 k-points, bands at 62 k-points) on 4 vCPUs, summing to 60 s.", "Our DFT code, HSE06 single point with band energies (10 atoms, 64 k-points, bands at 3 k-points): 2.0 min on 16 vCPUs (AMD EPYC).", "Our DFT code, r²SCAN DFPT Γ-point phonons, permittivity and Born charges with their ground state (10 atoms, 64 k-points, 432-point k-mesh for the density and further k-points of its own for the field's response): 2.0 min on 16 vCPUs (AMD EPYC).", "pydefect, finite-size charge corrections, 20 runs: 2 to 3 s each on 4 vCPUs, summing to 43 s.", "Its runs, timed or not, include those on the perfect crystal, and the semilocal search for the defect's structures."]}}